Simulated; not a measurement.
{"formula": "ZnS", "space_group": "R3m", "property": "refractive index and optical absorption", "method": {"name": "r²SCAN by independent particles, moved to HSE06's gap, without excitons, local fields, phonons or spin–orbit coupling", "program": "dft", "known_error": "In our tests on 54 crystals with direct gaps over 1.2 eV, it missed the refractive index measured below the gap by 3% on average, while Abbe numbers were about a quarter too high, and absorption near the edge was often only half the measured."}, "notes": ["The onsets share the error of HSE06's gap. In our tests on 150 semiconductors to which it gave 1 to 4 eV, HSE06 missed the measured gap by 0.3 eV on average, and was up to about 1 eV too narrow in ionic ones.", "The remaining notes are on the crystal's structure and ground state.", "The gap in r²SCAN is typically 20 to 30% too narrow, by our tests."], "values": {"refractive_index_at_long_wavelengths": 2.28, "electronic_permittivity": 5.21, "refractive_index_at_589_nm": 2.37, "birefringence_at_long_wavelengths": 0.002, "birefringence_at_589_nm": 0.003, "abbe_number": 20, "onset_of_direct_absorption_at_1_per_μm_eV": 3.41, "onset_above_band_gap_eV": 0.02, "onset_of_direct_absorption_at_10_per_μm_eV": 4.57, "direct_absorption_at_589_nm_per_μm": 0, "efficiency_of_an_ideal_solar_cell_0.5_μm_thick_by_direct_absorption_percent": 1.6}, "measured": ["Measured on ZnS (phase not stated): electronic permittivity 5.1 (from n squared).", "Measured on ZnS (zincblende, F-43m): electronic permittivity 5.14.", "Measured on ZnS (phase not stated): electronic permittivity 5.1 (square of refractive index).", "Measured on ZnS (sphalerite, F-43m): refractive index 2.368 (visible).", "Measured on ZnS (phase not stated): refractive index 2.26 (at 3000 nm).", "Measured on ZnS (phase not stated): refractive index 2.368 (single crystal, at 589.3 nm, 300 K).", "Measured on ZnS (wurtzite, P63mc): size of the birefringence 0.004 (single crystal, at 1400 nm).", "Measured on ZnS (wurtzite, P63mc): size of the birefringence 0.02."], "structure": {"cell": {"a": 3.81, "c": 168.079}, "sites": [["Zn", "3a", 0, 0, 0], ["Zn", "3a", 0, 0, 0.0371], ["Zn", "3a", 0, 0, 0.0926], ["Zn", "3a", 0, 0, 0.1297], ["Zn", "3a", 0, 0, 0.1852], ["Zn", "3a", 0, 0, 0.2408], ["Zn", "3a", 0, 0, 0.2963], ["Zn", "3a", 0, 0, 0.3519], ["Zn", "3a", 0, 0, 0.4074], ["Zn", "3a", 0, 0, 0.4815], ["Zn", "3a", 0, 0, 0.5371], ["Zn", "3a", 0, 0, 0.5926], ["Zn", "3a", 0, 0, 0.6482], ["Zn", "3a", 0, 0, 0.7223], ["Zn", "3a", 0, 0, 0.7778], ["Zn", "3a", 0, 0, 0.8334], ["Zn", "3a", 0, 0, 0.8889], ["Zn", "3a", 0, 0, 0.9445], ["S", "3a", 0, 0, 0.0139], ["S", "3a", 0, 0, 0.051], ["S", "3a", 0, 0, 0.1065], ["S", "3a", 0, 0, 0.1436], ["S", "3a", 0, 0, 0.1991], ["S", "3a", 0, 0, 0.2547], ["S", "3a", 0, 0, 0.3102], ["S", "3a", 0, 0, 0.3658], ["S", "3a", 0, 0, 0.4213], ["S", "3a", 0, 0, 0.4954], ["S", "3a", 0, 0, 0.551], ["S", "3a", 0, 0, 0.6065], ["S", "3a", 0, 0, 0.662], ["S", "3a", 0, 0, 0.7361], ["S", "3a", 0, 0, 0.7917], ["S", "3a", 0, 0, 0.8473], ["S", "3a", 0, 0, 0.9028], ["S", "3a", 0, 0, 0.9584]], "relaxed_in": "r²SCAN", "starting_structure": "a calculated one from the Materials Project"}, "ground_state": {"method": "r²SCAN", "program": "dft", "energy_above_hull_meV_per_atom": 0, "magnetic_order": "none"}, "notes_on_the_results": {"notes": ["Every transition is moved up by 0.67 eV, which makes the least direct gap 3.38 eV, as in HSE06. That is also its band gap.", "The transition across r²SCAN's least direct gap, at Γ, is allowed: its Kane energy 2|p|²/m is 10.92 eV, as a mean over polarisations. That is summed over the 3 transitions within about 0.03 eV of the lowest.", "The polarisations' onsets lie close together: their spread, from where one reaches 1 per μm to where all do, is 0.01 eV.", "Up to 10 eV, the mean ε₂, smoothed by 0.1 eV, has peaks of 17 at 7.1 eV and 8.9 at 8.9 eV."]}, "run_times": {"this_property": ["HSE06 single point with band energies (36 atoms, 49 k-points, bands at 1 k-point): 1.9 min on 32 vCPUs (Intel Xeon).", "r²SCAN single point with independent-particle optics (36 atoms, 64 k-points, 298 bands, k·p interpolation between the k-points): 43 s on 16 vCPUs (AMD EPYC).", "r²SCAN single point with independent-particle optics (36 atoms, 64 k-points, 1 k-point for the optics, 64 empty bands): 24 s on 16 vCPUs (AMD EPYC).", "Together these used 80 vCPU-minutes."]}}